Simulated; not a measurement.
{"formula": "TiAs", "space_group": "P6_3/mmc", "property": "electric field gradients and quadrupole couplings", "method": {"name": "r²SCAN", "program": "dft", "known_error": "In our tests on 74 crystals, 83 quadrupole couplings of various elements lay typically 10% from the measured ones, and within 25% four times in five, though small ones can be far off."}, "notes": ["The gradients are for atoms at rest. Vzz is the tensor's principal value of largest size. A coupling is the size of eQVzz/h, for the isotope's tabulated quadrupole moment Q (Stone, IAEA, INDC(NDS)-0833, 2021)."], "caution": "Some of these results are doubtful; see the notes after them.", "values": {"sites": {"Ti": {"Vzz_1e21_V_per_m2": -5.34, "asymmetry": 0.0, "isotope": "49Ti", "quadrupole_coupling_size_MHz": 31.9, "highest_NQR_line_MHz": 6.83}, "As": {"Vzz_1e21_V_per_m2": 1.67, "asymmetry": 0.0, "Vzz_axis": "along c", "isotope": "75As", "quadrupole_coupling_size_MHz": 12.5, "highest_NQR_line_MHz": 6.27}}}, "structure": {"cell": {"a": 3.672, "c": 6.039}, "sites": [["Ti", "2a", 0, 0, 0], ["As", "2c", "1/3", "2/3", 0.25]], "relaxed_in": "r²SCAN", "starting_structure": "a calculated one from the Materials Project"}, "ground_state": {"method": "r²SCAN", "program": "dft", "energy_above_hull_meV_per_atom": 7, "magnetic_order": "none"}, "notes_on_the_results": {"notes": ["By Löwdin's projections, As's p orbital along the axis of Vzz holds 1.33 electrons, and the two across it 1.32 each on average. These counts move charge from anions to cations, so they compare only between sites with like neighbours, and to about 0.03 electron. In our tests an imbalance of under 0.2 electron followed the gradient poorly.", "At Ti, a coarser mesh of k-points may change the gradient by up to a quarter, or by 0.04 × 10²¹ V/m² where it is small.", "The remaining notes are on the crystal's structure and ground state.", "The crystal lies 7 meV per atom above another structure of this formula, one from the Materials Project in space group P6_3/mmc too but with its atoms arranged differently."]}, "run_times": {"this_property": ["r²SCAN single point with electric field gradients (4 atoms, 17,100 k-points): 12 s on 16 vCPUs (AMD EPYC).", "r²SCAN single point with electric field gradients (4 atoms, 6,776 k-points): 15 s on 4 vCPUs (AMD EPYC).", "r²SCAN single point (4 atoms, 3,564 k-points): 13 s on 4 vCPUs (AMD EPYC).", "Together these used 5.1 vCPU-minutes."]}}